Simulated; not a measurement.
{"formula": "Rb2CaMnCl6", "space_group": "Fm-3m", "property": "orbital make-up of the electronic states", "method": {"name": "r²SCAN+U+rVV10 (U = 1.7 eV on Mn), with Löwdin's projections of the states", "program": "our DFT code", "known_error": "In our tests on eleven compounds of Cr to Ni, VASP's U, which acts on other orbitals than our DFT code's, gave the d states 1 to 9 points more of the valence edge, in one made the lowest empty state another band's, and moved the d states' centre up by up to 0.4 eV and the anion's p down by up to 0.6 in the five where those were compared, while another choice of orbitals often changes a share by 10 to 60% of itself."}, "notes": ["Our DFT code projects the states on free atoms' orbitals, made orthogonal by Löwdin's method, and our own script averages over energy, so counts and shares are approximate.", "A shell's centre is the mean energy of the middle 80% of its filled states, over all its element's atoms, and its marks are the means around their 10% and 90% points. Its count includes its share of the bonds, so a formally empty shell has one too.", "Energies are from the valence-band top, and states are counted down to −12 eV, or −17 for Rb 4p and Cl 3p. A shell may have gaps between its marks, so its centre is a mean and needn't be a level. Weight in a distant band can pull a mark far out, and the centre too.", "The U lowers the filled states of the shell that it acts on and raises the empty ones, so these figures depend on its size.", "The shares of the highest filled and the lowest empty state are means over any states that are degenerate with them. Those within 0.3 eV can differ, since a flatter band nearby can outweigh that state.", "The rest of the states lies in shells that aren't named, such as most elements' outer s, or in no orbital, as between the atoms. Most metals' empty p shells aren't projected on, so their neighbours' counts and shares take in part of that weight.", "The empty d shell of Ca is projected on for the shares, and not for the counts.", "The d shell of Ca is wide enough to take in part of the neighbours' states, so its weight in the filled states can be too high.", "These states are calculated without spin–orbit coupling, which would split Rb 4p.", "The remaining notes are on the crystal's structure and ground state.", "In our tests on five chlorides and bromides, the gap in r²SCAN with a U was up to 1.5 eV too narrow.", "r²SCAN+U+rVV10 can choose the wrong magnetic order, or give one to a crystal that really has none."], "structure": {"cell": {"a": 10.351}, "sites": [["Rb", "8c", 0.25, 0.25, 0.25], ["Ca", "4a", 0, 0, 0], ["Mn", "4b", 0.5, 0.5, 0.5], ["Cl", "24e", 0.2575, 0, 0]], "relaxed_in": "r²SCAN+U+rVV10 (U = 1.7 eV on Mn)", "starting_structure": "a calculated one from the Alexandria database"}, "values": {"filled_shells": {"Rb 4p": {"electrons_per_atom": 6.0, "centre_eV": -9.29, "lower_mark_eV": -9.3, "upper_mark_eV": -9.3}, "Mn 3d": {"electrons_per_atom": 5.2, "centre_eV": -2.42, "lower_mark_eV": -3.8, "upper_mark_eV": -0.2}, "Cl 3p": {"electrons_per_atom": 5.7, "centre_eV": -1.84, "lower_mark_eV": -3.3, "upper_mark_eV": -0.9}}, "shares_within_0.3_eV_of_the_valence_band_top_percent": {"Cl 3p": 55, "Mn 3d": 39, "Ca 3d": 2, "the rest": 4}, "shares_within_0.3_eV_of_the_conduction_band_bottom_percent": {"Mn 3d": 86, "Ca 3d": 5, "Cl 3p": 2, "the rest": 7}, "shares_of_the_highest_filled_state_percent": {"Cl 3p": 57, "Mn 3d": 37, "Ca 3d": 3, "the rest": 2}, "shares_of_the_lowest_empty_state_percent": {"Mn 3d": 78, "Ca 3d": 11, "Cl 3p": 1, "the rest": 10}}, "ground_state": {"method": "r²SCAN+U+rVV10", "program": "our DFT code", "energy_above_hull_meV_per_atom": 10, "magnetic_order": "antiferromagnetic"}, "notes_on_the_results": {"notes": ["The highest energy at which Rb 4p holds most of the states is −9.21 eV, and the next band begins 4.85 eV above that.", "The remaining notes are on the crystal's structure and ground state.", "The spins lie 7.3 Å or more apart and hardly couple, so they would be paramagnetic at all but the lowest temperatures."]}, "run_times": {"this_property": ["Our DFT code, r²SCAN+U+rVV10 single point with density of states, 2 runs (20 atoms, 4×4×4 k-mesh, 9×9×9 k-mesh for the density of states, spin-polarised): 78 to 79 s each on 16 vCPUs (Intel Xeon).", "Of these, the runs added for the analysis of the shells (methods run: r²SCAN+U+rVV10) used 21 vCPU-minutes.", "Of these, the runs added for the analysis of the band edges (methods run: r²SCAN+U+rVV10) used 21 vCPU-minutes.", "A calculation may also rest on runs that weren't added for it."]}}